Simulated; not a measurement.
{"formula": "AgGa8Al6", "space_group": "P-3", "property": "orbital make-up of the electronic states", "method": {"name": "r²SCAN, with Löwdin's projections of the states", "program": "our DFT code", "known_error": "In our tests on 61 crystals, our DFT code and VASP agreed within 0.05 eV on a centre and 1 point on a share nine times in ten, but another choice of orbitals often changes a share by 10 to 60% of itself, and typically moves a centre by 0.1 eV, or by 0.3 for an early metal's d and 0.7 for a metal's p."}, "notes": ["Our DFT code projects the states on free atoms' orbitals, made orthogonal by Löwdin's method, and our own script averages over energy, so counts and shares are approximate.", "A shell's centre is the mean energy of the middle 80% of its filled states, over all its element's atoms, and its marks are the means around their 10% and 90% points. Its count includes its share of the bonds, so a formally empty shell has one too.", "Energies are from the Fermi level, and states are counted down to −12 eV, or −17 for Ga 4s, Ga 4p and Al 3p. A shell may have gaps between its marks, so its centre is a mean and needn't be a level. Weight in a distant band can pull a mark far out, and the centre too.", "Densities of states are of both spins, and are converged to about 5%, except beside narrow peaks and in dips. Those at the Fermi level are averaged over about 0.1 eV, so beside a steep edge they take in its tail.", "The rest of the states lies in shells that aren't named, such as most elements' outer s, or in no orbital, as between the atoms. Most metals' empty p shells aren't projected on, so their neighbours' counts and shares take in part of that weight."], "structure": {"cell": {"a": 7.071, "c": 6.268}, "sites": [["Ag", "1a", 0, 0, 0], ["Ga", "2d", "1/3", "2/3", 0.1098], ["Ga", "6g", 0.0247, 0.3441, 0.394], ["Al", "6g", 0.0527, 0.3708, 0.8321]], "relaxed_in": "r²SCAN", "starting_structure": "a calculated one from the Alexandria database"}, "values": {"filled_shells": {"Ag 4d": {"electrons_per_atom": 9.7, "centre_eV": -5.79, "lower_mark_eV": -6.6, "upper_mark_eV": -4.7}, "Ga 4s": {"electrons_per_atom": 1.1, "centre_eV": -5.97, "lower_mark_eV": -10.2, "upper_mark_eV": -1.3}, "Ga 4p": {"electrons_per_atom": 2.0, "centre_eV": -3.97, "lower_mark_eV": -8.8, "upper_mark_eV": -0.7}, "Al 3p": {"electrons_per_atom": 1.9, "centre_eV": -4.31, "lower_mark_eV": -9.2, "upper_mark_eV": -0.8}}, "states_at_the_fermi_level_per_eV_per_atom": 0.3, "mean_states_per_eV_per_atom_in_ranges_from_the_fermi_level": {"−1.5 to 0 eV": 0.36, "−0.3 to 0 eV": 0.34, "0 to 0.3 eV": 0.31, "0 to 1.5 eV": 0.36}, "shares_at_the_fermi_level_percent": {"Ga 4p": 47, "Al 3p": 27, "Ga 4s": 12, "Ag 4d": 1, "the rest": 13}, "states_at_the_fermi_level_per_eV_per_atom_of_its_element": {"Ag 4d": 0.043, "Ga 4s": 0.068, "Ga 4p": 0.26, "Al 3p": 0.21}}, "ground_state": {"method": "r²SCAN", "program": "our DFT code", "energy_above_hull_meV_per_atom": 122, "magnetic_order": "none"}, "notes_on_the_results": {"notes": ["Within 1.5 eV of the Fermi level the density of states, per eV and atom and averaged over about 0.1 eV, is highest (0.41) at −0.35 eV. Within 1.5 eV of the Fermi level it is lowest (0.29) at +0.05 eV."]}, "run_times": {"this_property": ["Our DFT code, r²SCAN single point with density of states (15 atoms, 6×6×6 k-mesh, 11×11×11 k-mesh for the density of states): 42 s on 16 vCPUs (Intel Xeon)."]}}